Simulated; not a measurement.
{"formula": "SrSnSi3O9", "space_group": "P-6c2", "property": "relaxed structure and formation energy", "method": {"name": "r²SCAN", "program": "dft", "known_error": "On oxides and halides in our tests, it missed measured formation enthalpies by 0.07 eV per atom and volumes by 1% on average. Its competing phases and elements may have used any of our builds. Put on one zero, their energies agreed within 0.13 meV per atom in nine of ten, but about one magnetic run in fifty ended in another state."}, "notes": ["A learned potential took the relaxation's first steps, and DFT finished it. No distortion of lower symmetry was looked for, except any that an order of spins or orbitals brings, so the crystal may be unstable against one.", "The values with spin–orbit coupling rest on a further run, with no atom moved. All the others leave it out.", "The hull is built from a list of measured and predicted phases of these elements, in the same method. Most of those were relaxed by a learned potential and then loosely by DFT, which in a few left the potential's cell as it was.", "A label such as O1 counts that element's sites, in the structure's order.", "Our list of phases has no other structure of this formula, so none was compared.", "The gap in r²SCAN is typically 20 to 30% too narrow, by our tests."], "structure": {"cell": {"a": 6.614, "c": 9.902}, "sites": [["Sr", "2a", 0, 0, 0], ["Sn", "2c", "1/3", "2/3", 0], ["Si", "6k", 0.4379, 0.0497, 0.25], ["O", "6k", 0.4157, 0.2852, 0.25], ["O", "12l", 0.0873, 0.3969, 0.1135]], "relaxed_in": "r²SCAN", "before_relaxation": {"source": "a guess, made by putting other elements into another crystal's structure, and relaxing or resizing it with learned potentials", "space_group": "P-6c2", "cell": {"a": 6.613, "c": 9.898}, "sites": [["Sr", "2a", 0, 0, 0], ["Sn", "2c", "1/3", "2/3", 0], ["Si", "6k", 0.4375, 0.0496, 0.25], ["O", "6k", 0.4157, 0.2855, 0.25], ["O", "12l", 0.0873, 0.3962, 0.1135]]}}, "values": {"formation_energy_eV_per_atom": -2.872, "energy_above_hull_meV_per_atom": 0, "cohesive_energy_eV_per_atom": 6.06, "band_gap_eV": 4.57, "gap_is_direct": false, "least_direct_gap_eV": 4.77, "density_g_per_cm3": 3.85, "volume_Å3_per_atom": 13.4, "magnetic_order": "none", "formation_energy_with_spin_orbit_eV_per_atom": -2.871, "band_gap_with_spin_orbit_eV": 4.57, "least_direct_gap_with_spin_orbit_eV": 4.77, "dimensions_of_bonding": 3, "is_polar": false, "nearest_neighbours_Å": {"Si–O": 1.61, "Sn–O": 2.05, "Sr–O": 2.64}, "neighbours": {"Sr": "6 O at 2.64 Å [6 more O at 3.47 Å]", "Sn": "6 O at 2.05 Å [SnO₆ octahedron, angles 82 to 93°]", "Si": "4 O (2 at 1.61, 1 at 1.63 and 1 at 1.64 Å) [SiO₄ tetrahedron, angles 105 to 114°]", "O1": "2 Si at 1.63 and 1.64 Å (132° apart)", "O2": "1 Si at 1.61 Å, 1 Sn at 2.05 Å (Si–O–Sn 133°) and 1 Sr at 2.64 Å"}, "shortest_distances_of_other_pairs_Å": {"Si–Si": 2.98, "Sn–Si": 3.36, "Sr–Si": 3.7, "Sr–Sn": 3.82}, "lowest_mixture_of_other_formulas": [{"formula": "SiO2", "space_group": "P3_221", "share_of_atoms": 0.429, "formation_energy_eV_per_atom": -3.021, "structure_is_from": "the Materials Project"}, {"formula": "SrSiO3", "space_group": "C2/c", "share_of_atoms": 0.357, "formation_energy_eV_per_atom": -3.271, "structure_is_from": "the Materials Project"}, {"formula": "SnO2", "space_group": "P4_2/mnm", "share_of_atoms": 0.214, "formation_energy_eV_per_atom": -1.869, "structure_is_from": "the Materials Project"}], "energy_above_that_mixture_meV_per_atom": -9}, "notes_on_the_results": {"notes": ["Through its 6 O, Sr shares edges with 3 Sn, and corners with 6 Si. Through its 6 O, Sn shares edges with 3 Sr, and corners with 6 Si. Through its 4 O, Si shares corners with 2 Sr, 2 Sn and 2 Si (Si–O–Si 132°).", "The formation energy is relative to fcc Sr (ferromagnetic in r²SCAN, unlike the real metal; the moments lower that metal by about 8 meV per Sr atom), grey Sn, diamond Si and O₂ molecules.", "The relaxed crystal is itself among the listed phases, one built by analogy with a form of BaSnSi₃O₉.", "No moments survive from a start with parallel spins.", "The band gap is indirect, from K to Γ. The least direct gap lies at Γ."]}, "run_times": {"relaxation_and_ground_state": ["The learned potential PET-MAD, first guess at the structure, which DFT may not use (28 atoms): 15 s on 4 vCPUs (AMD EPYC).", "r²SCAN single point, 3 runs (28 atoms): from 14 s (18 k-points) to 39 s (144 k-points) on 4 vCPUs (AMD EPYC), summing to 85 s.", "r²SCAN relaxation (28 atoms, 48 k-points, 5 steps): 9 s on 16 vCPUs (AMD EPYC).", "r²SCAN single point with band energies, 2 runs (28 atoms, 48 k-points): 12 s (bands at 19 k-points) and 20 s (bands at 49 k-points) on 16 vCPUs (AMD EPYC).", "r²SCAN+SOC single point with band energies (28 atoms, 18 k-points, bands at 10 k-points): 26 s on 16 vCPUs (AMD EPYC).", "Together these used 25 vCPU-minutes."]}}